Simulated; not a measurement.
{"formula": "NiMnSnTe3", "space_group": "Cmcm", "property": "magnetic ground state among collinear orders", "method": {"name": "r²SCAN+rVV10", "program": "dft", "known_error": "On metals of V to Ni other than oxides and halides in our tests, it told rightly whether a magnet has a net moment or is an antiferromagnet in 82 of 96, made strong magnets' net moments 14% too large on average, and gave moments to 13 of 22 that have no magnetic order. Its competing phases and elements may have used any of our builds. Put on one zero, their energies agreed within 0.13 meV per atom in nine of ten, but about one magnetic run in fifty ended in another state."}, "notes": ["The moments are spins alone, and a site's is that within a sphere whose radius is about 0.4 of its atom's shortest bond.", "A label such as Te1 counts that element's sites, in the structure's order.", "The values with spin–orbit coupling rest on a further run, with no atom moved and the spins started along c. All the others leave it out.", "The polarisation is averaged over about 0.1 eV.", "Moments that are too large can reverse the polarisation's sign, as they do in iron.", "In our tests, without rVV10, r²SCAN made most magnetic metals' net moments too large, a few by over half. A weak moment can be several times too large, and even a large one may not be real."], "caution": "Some of these results are doubtful; see the notes after them.", "values": {"magnetic_order": "ferromagnetic", "kind_of_order_is_decided_in_this_method": true, "net_moment_μB_per_formula_unit": 3.78, "magnetisation_T": 0.3, "site_moments_μB": {"Mn": 3.92, "Te1": -0.05, "Te2": -0.09}, "spin_polarisation_at_fermi_level_percent": 35, "with_spin_orbit": {"sizes_of_spin_moments_μB": {"Mn": 3.92}, "net_spin_moment_μB_per_formula_unit": 3.84}, "without_it_on_the_same_k_points": {"sizes_of_spin_moments_μB": {"Mn": 3.92}, "net_spin_moment_μB_per_formula_unit": 3.81}, "list_of_orders": [{"order": "parallel spins", "energy_meV_per_magnetic_atom": 0}, {"order": "spins opposed in none of the Mn–Mn pairs at 3.88 Å, half at 5.45 Å and none at 7.23 Å", "energy_meV_per_magnetic_atom": 36}, {"order": "spins opposed in all of the Mn–Mn pairs at 3.88 Å, none at 5.45 Å and half at 7.23 Å", "energy_meV_per_magnetic_atom": 58}, {"order": "spins opposed in half of the Mn–Mn pairs at 3.88 Å, none at 5.45 Å and 1/4 at 7.23 Å", "energy_meV_per_magnetic_atom": 71}, {"order": "spins opposed in none of the Mn–Mn pairs at 3.88 Å, all at 5.45 Å and none at 7.23 Å", "energy_meV_per_magnetic_atom": 81}]}, "structure": {"cell": {"a": 3.881, "b": 13.925, "c": 10.891}, "sites": [["Ni", "4c", 0, 0.3643, 0.25], ["Mn", "4a", 0, 0, 0], ["Sn", "4c", 0, 0.7419, 0.25], ["Te", "4c", 0, -0.0094, 0.25], ["Te", "8f", 0, 0.3613, 0.0137]], "relaxed_in": "r²SCAN+rVV10", "starting_structure": "a calculated one from the Open Quantum Materials Database"}, "ground_state": {"method": "r²SCAN+rVV10", "program": "dft", "energy_above_hull_meV_per_atom": 93}, "notes_on_the_results": {"notes": ["By their coarse meshes of k-points, the list's energies can be several meV off.", "The crystal's relaxation moved far from the starting structure.", "The crystal's strongest bonds, judged by their lengths, formed layers before its relaxation, and now form a three-dimensional network.", "The pairs that Te bridges at over 140° are Mn–Te–Mn at 5.45 Å (174°).", "This is the lowest state found from ten collinear starts. The list's distances and energies, per Mn, are from rougher runs with fewer k-points, on the structure relaxed from parallel spins. With the two compared states relaxed and with the full k-points, the best other state of short period (spins opposed in all of the pairs at 3.88 Å, none at 5.45 Å and half at 7.23 Å) lies 56 meV per Mn higher. An order that turns over less often, as with two layers up and two down, or unevenly, as with one spin in four, lies closer to parallel spins, at +36 meV per Mn in the rougher runs, but isn't counted as the best other state. The list leaves out further states, from +90 up."]}}